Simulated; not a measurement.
{"formula": "TlCaSeI", "space_group": "R3m", "property": "effective masses", "method": {"name": "r²SCAN+rVV10 without spin–orbit coupling or phonons, as the bare bands' conductivity masses, averaged over each edge's carriers at 300 K", "program": "The DFT code and BoltzTraP2 26.3.1", "known_error": "Without spin–orbit coupling, masses in compounds of Tl, Pb, Bi, Po or At can be far off, and in our tests on two lead chalcogenides were about four times the measured ones or more."}, "notes": ["A carrier's mass is the harmonic mean over directions.", "The distance to the next band is the least at one k-point, among the states within 0.1 eV of the edge.", "Spin–orbit coupling on its heavy atoms can change the masses markedly.", "Coordinates of k are in the reciprocal axes of the conventional cell.", "The remaining notes are on the crystal's structure and ground state.", "Without spin–orbit coupling, the gap in r²SCAN+rVV10 of a halide of Tl or Pb is typically about 10% too narrow.", "With spin–orbit coupling a gap in r²SCAN+rVV10 is usually too narrow, so it needn't be nearer the real one than the gap without."], "values": {"electron_mass_mₑ": 1.4, "electron_masses_by_direction_mₑ": {"in the ab plane": 1.4, "along c": 1.5}, "electron_density_of_states_mass_mₑ": 3.2, "effective_density_of_conduction_states_at_300_K_per_cm3": 1.4e+20, "conduction_bottom_at": "zone-boundary point k = (0.5, 0, 0.5)", "distance_to_the_next_conduction_band_eV": 0.77, "hole_mass_mₑ": 0.52, "hole_masses_by_direction_mₑ": {"in the ab plane": 0.87, "along c": 0.29}, "hole_density_of_states_mass_mₑ": 0.58, "effective_density_of_valence_states_at_300_K_per_cm3": 1.1e+19, "valence_top_at": "zone-boundary point k = (0, 0, 1.5)", "distance_to_the_next_valence_band_eV": 0.7}, "structure": {"cell": {"a": 4.319, "c": 24.822}, "sites": [["Tl", "3a", 0, 0, 0], ["Ca", "3a", 0, 0, 0.1965], ["Se", "3a", 0, 0, 0.5898], ["I", "3a", 0, 0, 0.783]], "relaxed_in": "r²SCAN+rVV10", "starting_structure": "a calculated one from the Alexandria database"}, "ground_state": {"method": "r²SCAN+rVV10", "program": "dft", "energy_above_hull_meV_per_atom": 79, "magnetic_order": "none"}, "run_times": {"this_property": ["r²SCAN+rVV10 single point with band energies, 4 runs (4 atoms, 81 k-points): from 11 s (bands at 65 k-points) to 34 s (bands at 274 k-points) on 4 vCPUs (Intel Xeon), summing to 85 s.", "r²SCAN+rVV10 single point with band energies, 2 runs (4 atoms, 81 k-points, bands at 320 k-points): 9 to 12 s each on 16 vCPUs (Intel Xeon).", "BoltzTraP2, band interpolation and Boltzmann transport (4 atoms, 2 bands, 611 irreducible k-points): 22 s on 4 vCPUs (AMD EPYC).", "Together these used 13 vCPU-minutes."]}}